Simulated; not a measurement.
{"property": "formation energy and charge levels of a defect in a 2D semiconductor or insulator", "host": "monolayer h-BN (honeycomb)", "formula": "BN", "defect": "As on a site of B beside a vacancy on a site of N", "symbol": "As_B–v_N", "series": ["Atoms on a site of B, beside a vacancy on a site of N, in monolayer h-BN, with what is put in changing", "Monolayers with As on the site of a cation beside a vacancy on the site of an anion, with the host changing"], "method": "Plane-wave PAW DFT in our DFT code, on a free-standing monolayer that repeats only in its plane, with no symmetry and no vibrations. r²SCAN+rVV10 made 71 rough relaxations in a cell of 50 sites at one k-point, from different sites, remade bonds, random moves and net spins, and from the lowest neutral shapes among 120 relaxations in a learned potential. The search had no starts from the learned potential PET-MAD. In 3,051 other cases its starts gave a neutral form over 0.1 eV (4% of a typical gap) below the other first starts' in 1.0%, and such a form of another defect in 2.4%. That test covered only neutral states. r²SCAN+rVV10 relaxed the lowest few at each charge in the main cell of 162 sites at Γ, and HSE06, which has no dispersion here, relaxed the lowest few of those, and each charge's shape at the next. r²SCAN+rVV10 also tried HSE06's lowest. rev-vdW-DF2 relaxed only r²SCAN+rVV10's lowest, or failing that HSE06's. Each of these three functionals has its own lattice, which is held. Forces were brought under 0.025 eV/Å. The charges from −2 to +2 were tried. The screened hybrid is a single point on HSE06's structure. It is r²SCAN with a share of exact exchange that follows the sheet's calculated screening, from 18% at short range to 100% at long range. Spin–orbit coupling is only in the values that name it, which are single points with any moment along the normal. Each listed charge's lowest state in the main cell was tested by our DFT code's search for lower electronic states. A charged cell is corrected to a lone defect by our own form of the dielectric-slab correction (after Komsa and others, Phys. Rev. X 4, 031044), with r²SCAN+rVV10's static polarisabilities and the far atoms' potentials.", "lab_check_and_known_error": "This kind missed its lab check for levels, sites and ionisation energies, and passed it for the type of doping. The levels were measured by tunnelling in Mo and W dichalcogenides on substrates, while these sheets are free, and are themselves uncertain by 0.1 to 0.35 eV. With spin–orbit shifts added, HSE06's one-electron levels missed 21 measured depths by 0.30 eV on average (14% of the gap, against a mark of 10%), mostly by being shallower, and ordered 87% of clearly different pairs rightly. Its charge transition levels missed 12 by 0.29 eV (15%), the screened hybrid's by 0.27 (14%), and both ordered only 55% rightly. HSE06 had the measured type of doping in 24 of 26 cases, and the site, shape or spin in 10 of 14, some of them measured on thicker crystals, and two hosts' ionisation energies missed by 3% on average. Before doubtful measurements were set aside those were 25 of 29, 10 of 15 and, for three hosts, 6%. No formation energy was checked against a measurement. In r²SCAN+rVV10, and mostly in Mo and W dichalcogenides, a cell about twice as large moved formation energies and levels by 0.02 eV on average (under 1% of the mean energy or gap), though a shallow carrier's can move by 0.2. In that functional VASP repeated 49 formation energies to 0.02 eV on average (0.7% of their mean size), and 99 levels to under 0.01 eV (0.3% of the gap). In 59 cases from across this kind, a search with three times the starts found an HSE06 state that was over 0.1 eV lower (4% of a typical gap) at 10 of 195 charges, by up to 0.85 eV, though at none in a Mo or W dichalcogenide.", "definitions": "A defect counts as named while its guests stay near their sites and no other atom leaves its own by most of a bond. Other defects of the same atoms, such as swaps, weren't searched in full. Charge transition levels are thermodynamic, between the lowest shapes and spins found at each charge, and include the weakly screened energy of charging a sheet in vacuum. Of the band gaps, only the screened hybrid's and G₀W₀'s have that energy too, so a level just beyond another method's edge (a negative depth) can be inside a free sheet's gap. The screened hybrid's depths can be a few tenths of an eV too large, as its gap is mostly wider than G₀W₀'s and lacks spin–orbit coupling. A substrate or a dielectric would narrow the gap, and make donors and acceptors shallower. A carrier spreads over the cell if its mean weight on the outer half of the atoms is over 60% of that on all. A charge that is only such a carrier isn't counted, and a method that doesn't hold a charge has no value for its levels. A defect that is positive at mid-gap acts as a donor, and one that is negative as an acceptor, while a neutral one may still be a deep trap. There two charges are given where a level lies within 0.1 eV, and a neutral defect's spread carrier counts as given up. The screening length is 2π times the in-plane polarisability. One-electron levels are Kohn–Sham eigenvalues above that method's valence band, aligned by the far atoms with no charge correction. They're among the ten bands on either side of the last filled one, less those that spread over the cell. Without spin or spin–orbit coupling each holds two electrons. HSE06's solid reservoirs have r²SCAN+rVV10's cells, which are scaled to its own minimum unless they hold layers, chains or molecules. In a limit that is rich in one of the host's elements, the monolayer sets the other's, and no further compound is considered. A method in which the monolayer is unstable against its elements has no such limits. Heights count from the bent sheet, and nearest atoms are in Å from the defect's middle, with z along the normal. Moments are Hirshfeld's. A small v is a vacancy.", "notes": ["The bottom of this sheet's conduction band is a weakly bound state near the vacuum level, so depths from it are less sure.", "As_B–v_N(-1) bends or strains the whole cell, so its energy depends on the cell's size.", "At the charge +2, r²SCAN+rVV10 didn't hold a further hole at the defect.", "At the charge -2, r²SCAN+rVV10 didn't hold a further electron at the defect."], "host_values": {"lattice_constants_Å": {"HSE06": [2.495], "r²SCAN+rVV10": [2.499], "rev-vdW-DF2": [2.509]}, "bonds_in_HSE06_Å": {"B–N": [1.44]}, "band_gap_eV": {"HSE06": 5.67, "screened hybrid": 7.72, "r²SCAN+rVV10": 5.21, "rev-vdW-DF2": 4.36, "r²SCAN+rVV10 with spin–orbit coupling": 5.21, "G₀W₀ from r²SCAN, on HSE06's structure": 7.34}, "valence_band_from_the_vacuum_eV": {"HSE06": -6.57, "screened hybrid": -7.85, "r²SCAN+rVV10": -6.04, "rev-vdW-DF2": -5.97, "r²SCAN+rVV10 with spin–orbit coupling": -6.04}, "static_screening_length_in_r²SCAN+rVV10_Å": 8.6, "formation_energy_eV_per_formula_unit": {"HSE06": -2.67, "r²SCAN+rVV10": -2.69, "rev-vdW-DF2": -2.55}}, "formation_energy_when_neutral_eV": {"from solid As (R-3m), α-B and N₂ gas": {"HSE06": 8.95, "r²SCAN+rVV10": 8.93, "rev-vdW-DF2": 8.67}, "on the two limits": "They are lower bounds, since a guest's own compounds with the host's elements may form first, which can raise them by several eV.", "B-rich, with As from solid As (R-3m)": {"HSE06": 6.28, "r²SCAN+rVV10": 6.24, "rev-vdW-DF2": 6.12}, "N-rich, with As from solid As (R-3m)": {"HSE06": 6.28, "r²SCAN+rVV10": 6.24, "rev-vdW-DF2": 6.12}}, "energy_to_part_it_into_its_two_neutral_defects_eV": {"HSE06": 3.09, "r²SCAN+rVV10": 3.07, "rev-vdW-DF2": 2.99}, "charge_with_the_Fermi_level_at_mid_gap": {"HSE06": "0", "screened hybrid": "0", "r²SCAN+rVV10": "0", "rev-vdW-DF2": "0"}, "charges_stable_within_the_gap": {"HSE06": [1, 0, -1], "screened hybrid": [1, 0, -1]}, "charge_transition_levels": [{"transition": "(+1/0)", "from_the_vacuum_eV": {"HSE06": -4.82, "screened hybrid": -4.97, "r²SCAN+rVV10": -4.86, "rev-vdW-DF2": -4.93, "r²SCAN+rVV10 with spin–orbit coupling": -4.86}, "above_the_valence_band_eV": {"HSE06": 1.75, "screened hybrid": 2.87, "r²SCAN+rVV10": 1.18, "rev-vdW-DF2": 1.04, "r²SCAN+rVV10 with spin–orbit coupling": 1.18}, "below_the_conduction_band_eV": {"HSE06": 3.92, "screened hybrid": 4.85, "r²SCAN+rVV10": 4.02, "rev-vdW-DF2": 3.32, "r²SCAN+rVV10 with spin–orbit coupling": 4.02}}, {"transition": "(0/-1)", "from_the_vacuum_eV": {"HSE06": -3.04, "screened hybrid": -3.04, "r²SCAN+rVV10": -3.01, "rev-vdW-DF2": -3.27, "r²SCAN+rVV10 with spin–orbit coupling": -3.01}, "above_the_valence_band_eV": {"HSE06": 3.52, "screened hybrid": 4.8, "r²SCAN+rVV10": 3.03, "rev-vdW-DF2": 2.7, "r²SCAN+rVV10 with spin–orbit coupling": 3.03}, "below_the_conduction_band_eV": {"HSE06": 2.14, "screened hybrid": 2.92, "r²SCAN+rVV10": 2.17, "rev-vdW-DF2": 1.66, "r²SCAN+rVV10 with spin–orbit coupling": 2.17}}], "agreement_of_the_methods": "HSE06, r²SCAN+rVV10 and rev-vdW-DF2 agree on the sign of the formation energy from the elements, and span 0.28 eV, or 3% of the largest. HSE06, screened hybrid, r²SCAN+rVV10 and rev-vdW-DF2 agree on its charge at mid-gap. From the vacuum, the 4 functionals' (+1/0) levels span 0.15 eV, or 3% of HSE06's gap. From the vacuum, the 4 functionals' (0/-1) levels span 0.26 eV, or 5% of HSE06's gap.", "states": [{"charge": 1, "method": "HSE06", "net_spin_μB": 0, "structure": "One As lies 0.97 Å along the normal and 0.26 Å sideways from a site of B, with 2 N at 1.82 Å. A site of N is empty, and around it B–B is 2.52 Å, against 2.50 Å in the perfect sheet. The two sites are 1.44 Å apart. The sheet bends by 0.4 Å across the cell.", "Bader_charges_e": ["As +1.16"], "one_electron_levels_in_the_gap_eV": {"HSE06": ["3.49: empty, 46% on B, 32% on As, 22% on N", "3.55: empty, 55% on B, 24% on N, 21% on As", "4.73: empty, 63% on B, 21% on N, 16% on As", "5.53: empty, 75% on B, 22% on N", "5.65: empty, 49% on B, 40% on N, 11% on As"], "r²SCAN+rVV10 with spin–orbit coupling": ["2.69 (×2): empty", "2.76 (×2): empty", "3.99 (×2): empty", "4.73 (×2): empty", "4.99 (×4): empty", "5.11 (×4): empty"]}, "charge_correction_eV": 0.88, "nearest_atoms": ["As 0.00 -0.30 1.30", "B -1.26 1.63 0.18", "B 1.26 1.63 0.18", "N 1.33 -1.29 0.55", "N -1.33 -1.29 0.55", "N 2.45 0.86 0.16", "N -2.45 0.86 0.16", "N -1.23 3.02 0.16", "N 1.23 3.02 0.16", "B 1.26 -2.74 0.41", "B -1.26 -2.74 0.41", "B 2.53 -0.59 0.26", "B -2.53 -0.59 0.26", "N 0.00 -3.44 0.44", "B 0.00 3.78 0.14"]}, {"charge": 0, "method": "HSE06", "net_spin_μB": 1, "structure": "One As lies 0.84 Å along the normal and 0.56 Å sideways from a site of B, with 2 N at 1.95 Å and 2 B at 2.21 Å. A site of N is empty, and around it B–B is 2.70 Å, against 2.50 Å in the perfect sheet. The two sites are 1.44 Å apart. The sheet bends by 0.4 Å across the cell.", "largest_moments_μB": ["As 0.22", "B 0.21", "B 0.21", "N 0.07", "N 0.07"], "Bader_charges_e": ["As +0.77"], "one_electron_levels_in_the_gap_eV": {"HSE06": ["0.75: up, filled, 39% on N, 35% on As, 26% on B", "1.56: up, filled, 51% on B, 32% on N, 17% on As", "5.04: up, empty, 63% on B, 24% on N, 13% on As", "0.94: down, filled, 38% on As, 35% on N, 26% on B", "3.55: down, empty, 51% on B, 27% on N, 22% on As", "5.28: down, empty, 64% on B, 24% on N, 13% on As"], "r²SCAN+rVV10 with spin–orbit coupling": ["0.63: filled", "0.81: filled", "1.41: filled", "2.78: empty", "4.22: empty", "4.53: empty"]}, "nearest_atoms": ["As 0.00 -0.11 -1.09", "N -1.33 -1.33 -0.36", "N 1.33 -1.33 -0.37", "B -1.35 1.45 -0.28", "B 1.35 1.45 -0.29", "B 1.25 -2.76 -0.31", "B -1.25 -2.76 -0.31", "N 1.25 2.88 -0.28", "N -1.25 2.88 -0.27", "N 2.56 0.77 -0.06", "N -2.56 0.77 -0.05", "B -2.56 -0.68 -0.12", "B 2.56 -0.68 -0.12", "B 0.00 3.61 -0.29", "N 0.00 -3.49 -0.36"], "next_states_found": [{"higher_by_eV": {"HSE06": 0.24}, "net_spin_μB": 1, "structure": "One As lies 1.32 Å along the normal and 0.05 Å sideways from a site of B, with 2 N at 1.84 Å. A site of N is empty, and around it B–B is 2.07 Å, against 2.50 Å in the perfect sheet. The two sites are 1.44 Å apart. The sheet bends by 0.6 Å across the cell."}]}, {"charge": -1, "method": "HSE06", "net_spin_μB": 0, "structure": "One As lies 0.83 Å along the normal and 0.65 Å sideways from a site of N, with 2 B at 2.02 Å and 2 N at 2.11 Å. A site of B is empty, and around it N–N is 2.68 Å, against 2.50 Å in the perfect sheet. The two sites are 1.44 Å apart. The sheet bends by 0.6 Å across the cell.", "Bader_charges_e": ["As +0.55"], "one_electron_levels_in_the_gap_eV": {"HSE06": ["0.43: filled, 75% on N, 12% on As, 12% on B", "0.81: filled, 78% on N, 20% on B", "1.97: filled, 45% on As, 27% on B, 27% on N", "2.42: filled, 43% on B, 41% on N, 16% on As"], "r²SCAN+rVV10 with spin–orbit coupling": ["0.44 (×2): filled", "0.84 (×2): filled", "1.77 (×2): filled", "2.33 (×2): filled", "5.15 (×2): empty"]}, "charge_correction_eV": 0.92, "nearest_atoms": ["As 0.00 0.05 -1.24", "N 1.34 -1.40 -0.49", "N -1.34 -1.40 -0.49", "B 1.38 1.34 -0.54", "B -1.39 1.34 -0.54", "B -1.26 -2.81 -0.42", "B 1.26 -2.81 -0.42", "N 1.27 2.80 -0.47", "N -1.27 2.80 -0.47", "B 2.55 -0.76 -0.24", "B -2.55 -0.76 -0.24", "N 2.60 0.69 -0.18", "N -2.60 0.69 -0.18", "B 0.00 3.50 -0.46", "N 0.00 -3.56 -0.45"]}], "lowest_neutral_shapes_of_the_search": [{"method": "r²SCAN+rVV10, roughly, in the small cell", "above_the_lowest_eV": 0.0, "net_spin_μB": 1, "structure": "One As lies 0.84 Å along the normal and 0.56 Å sideways from a site of B, with 2 N at 1.96 Å and 2 B at 2.21 Å. A site of N is empty, and around it B–B is 2.69 Å, against 2.50 Å in the perfect sheet. The two sites are 1.44 Å apart. The sheet bends by 0.3 Å across the cell."}, {"method": "r²SCAN+rVV10, roughly, in the small cell", "above_the_lowest_eV": 0.38, "net_spin_μB": 1, "structure": "One As lies 1.28 Å along the normal and 0.05 Å sideways from a site of B, with 2 N at 1.85 Å. A site of N is empty, and around it B–B is 2.13 Å, against 2.50 Å in the perfect sheet. The two sites are 1.44 Å apart. The sheet bends by 0.3 Å across the cell."}], "run_times": ["r²SCAN+rVV10 single point in our DFT code (50 atoms): 9 s on 4 vCPUs (AMD EPYC).", "r²SCAN+rVV10 rough relaxations of the search, up to eight in turn, in our DFT code, 16 runs (49 atoms): 44 to 2,805 s each on 4 vCPUs (AMD EPYC, AMD EPYC 9755).", "relaxations with a learned potential, and not DFT (49 atoms): 7 s on one shared H100.", "r²SCAN+rVV10 single point in our DFT code, 5 runs (161 to 162 atoms): 28 to 121 s each on 16 vCPUs (AMD EPYC, AMD EPYC 9755, Intel Xeon 6975P-C).", "r²SCAN+rVV10 relaxation in our DFT code, 7 runs (161 atoms): 188 to 2,475 s each on 16 vCPUs (AMD EPYC 9755).", "HSE06 single point in our DFT code (162 atoms): 16 s on one H200.", "HSE06 relaxation in our DFT code, 7 runs (161 atoms): 14 to 27 s each on one H100.", "HSE06 search for a lower electronic state in our DFT code, 3 runs (161 atoms): 35 to 41 s each on one H100.", "r²SCAN+rVV10 search for a lower electronic state in our DFT code, 3 runs (161 atoms): 188 to 279 s each on 16 vCPUs (AMD EPYC 9755, Intel Xeon 6975P-C).", "screened hybrid single point in our DFT code (162 atoms): 33 s on one H200.", "screened hybrid single point with a search for a lower electronic state in our DFT code, 3 runs (161 atoms): 38 to 83 s each on one H100.", "rev-vdW-DF2 single point in our DFT code (162 atoms): 27 s on 16 vCPUs (AMD EPYC).", "rev-vdW-DF2 relaxation with a search for a lower electronic state in our DFT code, 3 runs (161 atoms): 142 to 590 s each on 16 vCPUs (AMD EPYC 9755, Intel Xeon 6975P-C).", "r²SCAN+rVV10 spin–orbit single point in our DFT code (162 atoms): 14 s on one H200.", "r²SCAN+rVV10 spin–orbit single point with a search for a lower electronic state in our DFT code, 3 runs (161 atoms): 11 to 24 s each on one H100."]}